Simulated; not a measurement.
{"formula": "RbNaRu2O8", "space_group": "P2/c", "property": "electric field gradients and quadrupole couplings", "method": {"name": "r²SCAN", "program": "dft", "known_error": "In our tests on 74 crystals, none a known magnet or with a U, 83 quadrupole couplings lay typically 10% from the measured ones, but small ones can be far off, and in four salts with nearly degenerate d orbitals Fe's Mössbauer splittings were mostly 1.6 to 3 times too large."}, "notes": ["The gradients are for atoms at rest. Vzz is the tensor's principal value of largest size. A coupling is the size of eQVzz/h, for the isotope's tabulated quadrupole moment Q (Stone, IAEA, INDC(NDS)-0833, 2021). A site's number counts its element's sites in the structure's order.", "The gradients are those of the magnetic state, whose order, uneven filling of the orbitals or slight distortion can give a site a gradient or an asymmetry that the structure's symmetry forbids. Where it makes a site's atoms differ, the largest is given. An NQR line leaves out the hyperfine field of that order, which would split it.", "The remaining notes are on the crystal's structure and ground state.", "r²SCAN can choose the wrong magnetic order, or give one to a crystal that really has none."], "caution": "Some of these results are doubtful; see the notes after them.", "structure": {"cell": {"a": 7.194, "b": 5.806, "c": 10.332, "beta": 113.3}, "sites": [["Rb", "2e", 0, 0.227, 0.25], ["Na", "2f", 0.5, 0.7552, 0.25], ["Ru", "4g", 0.3202, 0.2679, 0.0296], ["O", "4g", 0.2311, 0.4984, 0.0929], ["O", "4g", 0.2318, 0.2351, 0.8498], ["O", "4g", 0.2563, 0.0218, 0.0972], ["O", "4g", 0.4197, 0.2924, 0.4052]], "relaxed_in": "r²SCAN", "starting_structure": "a calculated one from the Alexandria database"}, "values": {"sites": {"Rb": {"Vzz_1e21_V_per_m2": -4.23, "asymmetry": 0.61, "isotope": "87Rb", "quadrupole_coupling_size_MHz": 13.7, "highest_NQR_line_MHz": 7.25}, "Na": {"Vzz_1e21_V_per_m2": -0.99, "asymmetry": 0.48, "Vzz_axis": "at 44° to its shortest bond (to O)", "isotope": "23Na", "quadrupole_coupling_size_MHz": 2.48, "highest_NQR_line_MHz": 1.29}, "Ru": {"Vzz_1e21_V_per_m2": -10.9, "asymmetry": 0.42, "isotope": "101Ru", "quadrupole_coupling_size_MHz": 122, "highest_NQR_line_MHz": 35.4}, "O1": {"Vzz_1e21_V_per_m2": 7.13, "asymmetry": 0.87, "isotope": "17O", "quadrupole_coupling_size_MHz": 4.42, "highest_NQR_line_MHz": 1.19}, "O2": {"Vzz_1e21_V_per_m2": 7.16, "asymmetry": 0.83, "isotope": "17O", "quadrupole_coupling_size_MHz": 4.43, "highest_NQR_line_MHz": 1.21}, "O3": {"Vzz_1e21_V_per_m2": 7.96, "asymmetry": 0.83, "isotope": "17O", "quadrupole_coupling_size_MHz": 4.93, "highest_NQR_line_MHz": 1.34}, "O4": {"Vzz_1e21_V_per_m2": 7.78, "asymmetry": 0.89, "isotope": "17O", "quadrupole_coupling_size_MHz": 4.81, "highest_NQR_line_MHz": 1.3}}}, "ground_state": {"method": "r²SCAN", "program": "dft", "energy_above_hull_meV_per_atom": 33, "magnetic_order": "antiferromagnetic"}, "notes_on_the_results": {"notes": ["Where the asymmetry is near 1, Vzz's sign and axis say little.", "The remaining notes are on the crystal's structure and ground state.", "The crystal's relaxation began in space group C2/m with 12 atoms in the primitive cell, and didn't keep that symmetry.", "Against the structure on which the magnetic orders were first compared, the lowest one's relaxation strains the crystal by up to 4.2% and shifts atoms by up to 0.34 Å.", "Without a U, the gap in r²SCAN of a compound with moments on an open d shell can be several times too narrow.", "The ground state leaves out spin–orbit coupling, which is strong on Ru, and can change or remove the moments, and with them the order and any gap."]}, "run_times": {"this_property": ["r²SCAN single point with electric field gradients (48 atoms, 144 k-points, spin-polarised): 5.5 min on 16 vCPUs (Intel Xeon)."]}}